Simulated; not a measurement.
{"material": "amorphous Zr₀.₆Zn₀.₄O₁.₆ on 4H-SiC", "family": "amorphous insulators on GaN and silicon carbide", "design": {"channel": "4H-SiC", "host": "Zr", "guest": "Zn", "share": 0.4, "nitrogen": 0}, "what": "one periodic stack of amorphous Zr₀.₆Zn₀.₄O₁.₆ and 4H-SiC(0001), with two interfaces", "formula": "Zn16Zr24C120H24O76Si120", "method": "Quenched from the melt with the learned potential PET-MAD, and partly relaxed in r²SCAN with the channel's inner planes held. The barriers use this stack's line-up, HSE06 edges for the channel, and dielectric-dependent PBE0 edges for the vibrating glass. The channel is two mirrored halves, whose backs are capped with hydrogen and face each other across a gap.", "check_against_measurements": {"summary": "Barriers for holes were compared with 18 photoemission values from three groups, mostly of simple oxides on GaN. A change of insulator within one group's values was 0.63 eV off, against 1.03 eV for predicting no change, but among the metal oxides alone it was hardly better than predicting no change. Barriers for electrons failed the same check (1.6 eV off, no better than no change), and oxynitrides, the interface's own dipole and the other properties are unchecked.", "properties": {"barrier for holes": {"bar": "missed, with an error in a change of 0.63 eV, where 0.5 was allowed and predicting no change gives 1.03", "least_change_taken_as_resolved": "0.65 eV"}}, "failed": {"barrier for electrons": "an error in a change of 1.63 eV, against a bar of 0.50 and 1.60 for predicting no change"}}, "known_limit": "Against 12 measured cases on GaN and SiC, ten of this method's conduction edges were within about 0.8 eV, as often high as low. MgO's was about 3 eV too low, and that of an oxide of Al and Ti 1.5 eV too high. So a change in the barrier for electrons between insulators was no better than predicting none.", "caveats": ["By our own rule, a cell is partly crystallised if its cations' strongest Bragg peak is over half a perfect crystal's. Glassy ones have 0.15 to 0.4 of it, and some lie between.", "The hybrid's gaps of these glasses can miss those of real films by about 2 eV either way. Silica's is 9.9 eV against a measured 8.9 (Afanas'ev and Stesmans, 2000), and MgO's barriers on GaN are 2.3 eV for holes and 0.1 for electrons, against a measured 1.2 and 2.8 (Supardan and colleagues, 2019)."], "quench_ps": 14.4, "partly_crystallised": false, "strongest_bragg_peak_of_the_cations": 0.279, "barriers_ev": {"electrons": 0.454, "holes": 1.692}, "r2scan_gap_at_one_k_point_ev": 2.581, "largest_force_left_ev_angstrom": 0.515, "structure_from_learned_potential": {"lattice_angstrom": [[9.228, 5.328, 0.0], [-9.228, 5.328, 0.0], [0.0, 0.0, 46.116]], "sites_fractional": [["Si", 0.9982, 0.503, 0.5947], ["Si", 0.1664, 0.8355, 0.5928], ["Si", 0.9966, 0.0011, 0.5944], ["Si", 0.1641, 0.3346, 0.5948], ["Si", 0.3298, 0.6687, 0.594], ["Si", 0.329, 0.1711, 0.5943], ["Si", 0.4961, 0.5045, 0.5969], ["Si", 0.6583, 0.8367, 0.5938], ["Si", 0.4964, 0.008, 0.5948], ["Si", 0.6635, 0.3394, 0.5937], ["Si", 0.8308, 0.6682, 0.5952], ["Si", 0.8312, 0.1676, 0.5944], ["C", 0.1643, 0.6678, 0.5801], ["C", 0.331, 0.0051, 0.5805], ["C", 0.1626, 0.1678, 0.5807], ["C", 0.3315, 0.5024, 0.5814], ["C", 0.494, 0.8382, 0.5808], ["C", 0.496, 0.3383, 0.5814], ["C", 0.6629, 0.6693, 0.582], ["C", 0.8295, 0.0007, 0.5807], ["C", 0.6654, 0.1709, 0.581], ["C", 0.8322, 0.5031, 0.5807], ["C", 0.9979, 0.8345, 0.5813], ["C", 0.9976, 0.3351, 0.5815], ["Si", 0.1662, 0.6665, 0.5394], ["Si", 0.3332, 0.0011, 0.5395], ["Si", 0.166, 0.1668, 0.5398], ["Si", 0.3334, 0.5003, 0.5401], ["Si", 0.4988, 0.8343, 0.5397], ["Si", 0.4991, 0.3346, 0.54], ["Si", 0.6656, 0.6666, 0.5403], ["Si", 0.8327, 0.0001, 0.5397], ["Si", 0.6665, 0.1673, 0.5398], ["Si", 0.8333, 0.5006, 0.5398], ["Si", 0.9993, 0.8333, 0.5399], ["Si", 0.9996, 0.3336, 0.54], ["C", 0.1667, 0.5, 0.5261], ["C", 0.3333, 0.8333, 0.5261], ["C", 0.1667, 1.0, 0.5261], ["C", 0.3333, 0.3333, 0.5261], ["C", 0.5, 0.6667, 0.5261], ["C", 0.5, 0.1667, 0.5261], ["C", 0.6667, 0.5, 0.5261], ["C", 0.8333, 0.8333, 0.5261], ["C", 0.6667, 1.0, 0.5261], ["C", 0.8333, 0.3333, 0.5261], ["C", 0.0, 0.6667, 0.5261], ["C", 0.0, 0.1667, 0.5261], ["Si", 0.1667, 0.5, 0.4851], ["Si", 0.3333, 0.8333, 0.4851], ["Si", 0.1667, 1.0, 0.4851], ["Si", 0.3333, 0.3333, 0.4851], ["Si", 0.5, 0.6667, 0.4851], ["Si", 0.5, 0.1667, 0.4851], ["Si", 0.6667, 0.5, 0.4851], ["Si", 0.8333, 0.8333, 0.4851], ["Si", 0.6667, 1.0, 0.4851], ["Si", 0.8333, 0.3333, 0.4851], ["Si", 0.0, 0.6667, 0.4851], ["Si", 0.0, 0.1667, 0.4851], ["C", 0.1667, 0.6667, 0.4714], ["C", 0.3333, 0.0, 0.4714], ["C", 0.1667, 0.1667, 0.4714], ["C", 0.3333, 0.5, 0.4714], ["C", 0.5, 0.8333, 0.4714], ["C", 0.5, 0.3333, 0.4714], ["C", 0.6667, 0.6667, 0.4714], ["C", 0.8333, 0.0, 0.4714], ["C", 0.6667, 0.1667, 0.4714], ["C", 0.8333, 0.5, 0.4714], ["C", 0.0, 0.8333, 0.4714], ["C", 0.0, 0.3333, 0.4714], ["Si", 0.1667, 0.6667, 0.4304], ["Si", 0.3333, 0.0, 0.4304], ["Si", 0.1667, 0.1667, 0.4304], ["Si", 0.3333, 0.5, 0.4304], ["Si", 0.5, 0.8333, 0.4304], ["Si", 0.5, 0.3333, 0.4304], ["Si", 0.6667, 0.6667, 0.4304], ["Si", 0.8333, 0.0, 0.4304], ["Si", 0.6667, 0.1667, 0.4304], ["Si", 0.8333, 0.5, 0.4304], ["Si", 0.0, 0.8333, 0.4304], ["Si", 0.0, 0.3333, 0.4304], ["C", 1.0, 0.5, 0.4169], ["C", 0.1667, 0.8333, 0.4169], ["C", 0.0, 0.0, 0.4169], ["C", 0.1667, 0.3333, 0.4169], ["C", 0.3333, 0.6667, 0.4169], ["C", 0.3333, 0.1667, 0.4169], ["C", 0.5, 0.5, 0.4169], ["C", 0.6667, 0.8333, 0.4169], ["C", 0.5, 1.0, 0.4169], ["C", 0.6667, 0.3333, 0.4169], ["C", 0.8333, 0.6667, 0.4169], ["C", 0.8333, 0.1667, 0.4169], ["Si", 1.0, 0.5, 0.3759], ["Si", 0.1667, 0.8333, 0.3759], ["Si", 0.0, 0.0, 0.3759], ["Si", 0.1667, 0.3333, 0.3759], ["Si", 0.3333, 0.6667, 0.3759], ["Si", 0.3333, 0.1667, 0.3759], ["Si", 0.5, 0.5, 0.3759], ["Si", 0.6667, 0.8333, 0.3759], ["Si", 0.5, 1.0, 0.3759], ["Si", 0.6667, 0.3333, 0.3759], ["Si", 0.8333, 0.6667, 0.3759], ["Si", 0.8333, 0.1667, 0.3759], ["C", 0.1667, 0.6667, 0.3622], ["C", 0.3333, 0.0, 0.3622], ["C", 0.1667, 0.1667, 0.3622], ["C", 0.3333, 0.5, 0.3622], ["C", 0.5, 0.8333, 0.3622], ["C", 0.5, 0.3333, 0.3622], ["C", 0.6667, 0.6667, 0.3622], ["C", 0.8333, 0.0, 0.3622], ["C", 0.6667, 0.1667, 0.3622], ["C", 0.8333, 0.5, 0.3622], ["C", 0.0, 0.8333, 0.3622], ["C", 0.0, 0.3333, 0.3622], ["H", 0.1667, 0.6667, 0.339], ["H", 0.3333, 0.0, 0.339], ["H", 0.1667, 0.1667, 0.339], ["H", 0.3333, 0.5, 0.339], ["H", 0.5, 0.8333, 0.339], ["H", 0.5, 0.3333, 0.339], ["H", 0.6667, 0.6667, 0.339], ["H", 0.8333, 0.0, 0.339], ["H", 0.6667, 0.1667, 0.339], ["H", 0.8333, 0.5, 0.339], ["H", 0.0, 0.8333, 0.339], ["H", 0.0, 0.3333, 0.339], ["Si", 0.0015, 0.4995, 0.9991], ["Si", 0.1719, 0.8381, 0.9999], ["Si", 0.0025, 0.0023, 0.9995], ["Si", 0.1724, 0.3376, 0.9994], ["Si", 0.3351, 0.6693, 0.0], ["Si", 0.3351, 0.1677, 0.9999], ["Si", 0.506, 0.5034, 0.0008], ["Si", 0.6681, 0.8331, 0.9994], ["Si", 0.5043, 0.0034, 0.0006], ["Si", 0.6724, 0.3385, 0.9996], ["Si", 0.8403, 0.6714, 0.0019], ["Si", 0.8353, 0.1687, 0.9997], ["C", 0.1671, 0.6678, 0.0129], ["C", 0.337, 0.0031, 0.0139], ["C", 0.1689, 0.1695, 0.0131], ["C", 0.3376, 0.5035, 0.0133], ["C", 0.5016, 0.8345, 0.0136], ["C", 0.503, 0.3343, 0.0132], ["C", 0.6705, 0.6688, 0.0143], ["C", 0.8355, 0.002, 0.013], ["C", 0.6705, 0.1708, 0.0134], ["C", 0.8379, 0.502, 0.014], ["C", 0.0064, 0.8389, 0.0139], ["C", 0.0036, 0.3346, 0.0129], ["Si", 0.1664, 0.6668, 0.0543], ["Si", 0.3338, 0.0005, 0.0547], ["Si", 0.1667, 0.1671, 0.0543], ["Si", 0.334, 0.5007, 0.0545], ["Si", 0.5002, 0.8333, 0.0545], ["Si", 0.5006, 0.3332, 0.0545], ["Si", 0.667, 0.6671, 0.0548], ["Si", 0.8337, 0.0004, 0.0542], ["Si", 0.6673, 0.1675, 0.0545], ["Si", 0.8342, 0.5, 0.0547], ["Si", 0.0014, 0.8347, 0.0547], ["Si", 0.0006, 0.3334, 0.0543], ["C", 0.1667, 0.5, 0.0681], ["C", 0.3333, 0.8333, 0.0681], ["C", 0.1667, 1.0, 0.0681], ["C", 0.3333, 0.3333, 0.0681], ["C", 0.5, 0.6667, 0.0681], ["C", 0.5, 0.1667, 0.0681], ["C", 0.6667, 0.5, 0.0681], ["C", 0.8333, 0.8333, 0.0681], ["C", 0.6667, 1.0, 0.0681], ["C", 0.8333, 0.3333, 0.0681], ["C", 0.0, 0.6667, 0.0681], ["C", 0.0, 0.1667, 0.0681], ["Si", 0.1667, 0.5, 0.1092], ["Si", 0.3333, 0.8333, 0.1092], ["Si", 0.1667, 1.0, 0.1092], ["Si", 0.3333, 0.3333, 0.1092], ["Si", 0.5, 0.6667, 0.1092], ["Si", 0.5, 0.1667, 0.1092], ["Si", 0.6667, 0.5, 0.1092], ["Si", 0.8333, 0.8333, 0.1092], ["Si", 0.6667, 1.0, 0.1092], ["Si", 0.8333, 0.3333, 0.1092], ["Si", 0.0, 0.6667, 0.1092], ["Si", 0.0, 0.1667, 0.1092], ["C", 0.1667, 0.6667, 0.1229], ["C", 0.3333, 0.0, 0.1229], ["C", 0.1667, 0.1667, 0.1229], ["C", 0.3333, 0.5, 0.1229], ["C", 0.5, 0.8333, 0.1229], ["C", 0.5, 0.3333, 0.1229], ["C", 0.6667, 0.6667, 0.1229], ["C", 0.8333, 0.0, 0.1229], ["C", 0.6667, 0.1667, 0.1229], ["C", 0.8333, 0.5, 0.1229], ["C", 0.0, 0.8333, 0.1229], ["C", 0.0, 0.3333, 0.1229], ["Si", 0.1667, 0.6667, 0.1638], ["Si", 0.3333, 0.0, 0.1638], ["Si", 0.1667, 0.1667, 0.1638], ["Si", 0.3333, 0.5, 0.1638], ["Si", 0.5, 0.8333, 0.1638], ["Si", 0.5, 0.3333, 0.1638], ["Si", 0.6667, 0.6667, 0.1638], ["Si", 0.8333, 0.0, 0.1638], ["Si", 0.6667, 0.1667, 0.1638], ["Si", 0.8333, 0.5, 0.1638], ["Si", 0.0, 0.8333, 0.1638], ["Si", 0.0, 0.3333, 0.1638], ["C", 1.0, 0.5, 0.1773], ["C", 0.1667, 0.8333, 0.1773], ["C", 0.0, 0.0, 0.1773], ["C", 0.1667, 0.3333, 0.1773], ["C", 0.3333, 0.6667, 0.1773], ["C", 0.3333, 0.1667, 0.1773], ["C", 0.5, 0.5, 0.1773], ["C", 0.6667, 0.8333, 0.1773], ["C", 0.5, 1.0, 0.1773], ["C", 0.6667, 0.3333, 0.1773], ["C", 0.8333, 0.6667, 0.1773], ["C", 0.8333, 0.1667, 0.1773], ["Si", 1.0, 0.5, 0.2184], ["Si", 0.1667, 0.8333, 0.2184], ["Si", 0.0, 0.0, 0.2184], ["Si", 0.1667, 0.3333, 0.2184], ["Si", 0.3333, 0.6667, 0.2184], ["Si", 0.3333, 0.1667, 0.2184], ["Si", 0.5, 0.5, 0.2184], ["Si", 0.6667, 0.8333, 0.2184], ["Si", 0.5, 1.0, 0.2184], ["Si", 0.6667, 0.3333, 0.2184], ["Si", 0.8333, 0.6667, 0.2184], ["Si", 0.8333, 0.1667, 0.2184], ["C", 0.1667, 0.6667, 0.2321], ["C", 0.3333, 0.0, 0.2321], ["C", 0.1667, 0.1667, 0.2321], ["C", 0.3333, 0.5, 0.2321], ["C", 0.5, 0.8333, 0.2321], ["C", 0.5, 0.3333, 0.2321], ["C", 0.6667, 0.6667, 0.2321], ["C", 0.8333, 0.0, 0.2321], ["C", 0.6667, 0.1667, 0.2321], ["C", 0.8333, 0.5, 0.2321], ["C", 0.0, 0.8333, 0.2321], ["C", 0.0, 0.3333, 0.2321], ["H", 0.1667, 0.6667, 0.2553], ["H", 0.3333, 0.0, 0.2553], ["H", 0.1667, 0.1667, 0.2553], ["H", 0.3333, 0.5, 0.2553], ["H", 0.5, 0.8333, 0.2553], ["H", 0.5, 0.3333, 0.2553], ["H", 0.6667, 0.6667, 0.2553], ["H", 0.8333, 0.0, 0.2553], ["H", 0.6667, 0.1667, 0.2553], ["H", 0.8333, 0.5, 0.2553], ["H", 0.0, 0.8333, 0.2553], ["H", 0.0, 0.3333, 0.2553], ["O", 0.5378, 0.7823, 0.714], ["Zr", 0.6708, 0.0387, 0.878], ["Zr", 0.5163, 0.666, 0.8871], ["O", 0.088, 0.5855, 0.6974], ["Zr", 0.1502, 0.9827, 0.9328], ["O", 0.9999, 0.481, 0.9631], ["O", 0.5142, 0.4981, 0.9651], ["Zn", 0.3559, 0.412, 0.851], ["O", 0.64, 0.8452, 0.6292], ["O", 0.9848, 0.9972, 0.6299], ["O", 0.5688, 0.013, 0.7428], ["O", 0.1361, 0.8392, 0.6814], ["Zn", 0.5176, 0.9569, 0.7029], ["O", 0.1891, 0.8542, 0.9641], ["Zr", 0.2039, 0.5822, 0.8275], ["O", 0.0321, 0.0618, 0.8615], ["O", 0.7662, 0.2018, 0.7921], ["Zr", 0.4363, 0.794, 0.7586], ["O", 0.1323, 0.3032, 0.7515], ["O", 0.3272, 0.6689, 0.6299], ["O", 0.483, 0.9525, 0.8494], ["O", 0.8248, 0.5033, 0.9132], ["Zr", 0.1503, 0.4477, 0.7194], ["Zr", 0.6302, 0.3657, 0.8764], ["O", 0.6422, 0.3109, 0.738], ["O", 0.5337, 0.3778, 0.9162], ["Zr", 0.8216, 0.9617, 0.6564], ["Zn", 0.189, 0.7765, 0.7169], ["O", 0.6611, 0.3463, 0.6291], ["O", 0.9949, 0.1001, 0.7983], ["O", 0.5386, 0.4965, 0.8658], ["Zn", 0.0475, 0.2937, 0.7885], ["O", 0.1253, 0.272, 0.695], ["O", 0.3971, 0.64, 0.851], ["O", 0.2874, 0.8589, 0.7503], ["O", 0.304, 0.177, 0.7419], ["Zr", 0.6948, 0.537, 0.6632], ["O", 0.9209, 0.9724, 0.6947], ["O", 0.3091, 0.9635, 0.9105], ["O", 0.8967, 0.7385, 0.8564], ["O", 0.0125, 0.5182, 0.6302], ["Zn", 0.8395, 0.3264, 0.826], ["O", 0.0028, 0.9998, 0.9635], ["O", 0.8593, 0.0725, 0.7439], ["O", 0.825, 0.6574, 0.6305], ["O", 0.3364, 0.7256, 0.7997], ["O", 0.2973, 0.5994, 0.7435], ["Zn", 0.3216, 0.8421, 0.8771], ["Zn", 0.8045, 0.9981, 0.7863], ["O", 0.6856, 0.7375, 0.6717], ["Zn", 0.4025, 0.0546, 0.8284], ["O", 0.666, 0.2027, 0.9025], ["Zn", 0.9638, 0.8187, 0.7036], ["Zr", 0.4664, 0.251, 0.7142], ["O", 0.1696, 0.3298, 0.63], ["O", 0.1922, 0.3559, 0.9635], ["O", 0.832, 0.4551, 0.8573], ["Zr", 0.9741, 0.6437, 0.8802], ["Zr", 0.3472, 0.3316, 0.9354], ["O", 0.4884, 0.8375, 0.904], ["Zn", 0.0175, 0.2375, 0.87], ["Zn", 0.7384, 0.9152, 0.7188], ["O", 0.4904, 0.113, 0.685], ["Zr", 0.0823, 0.1209, 0.7283], ["O", 0.1971, 0.1683, 0.9138], ["Zn", 0.8626, 0.4775, 0.7121], ["Zn", 0.225, 0.9895, 0.7656], ["O", 0.8228, 0.1558, 0.6305], ["Zr", 0.4818, 0.7056, 0.6663], ["Zr", 0.3046, 0.0102, 0.6589], ["O", 0.3228, 0.166, 0.9642], ["O", 0.6685, 0.8296, 0.9645], ["Zr", 0.678, 0.1932, 0.6557], ["O", 0.1814, 0.8372, 0.6286], ["O", 0.2441, 0.0233, 0.8069], ["O", 0.1534, 0.6968, 0.8554], ["O", 0.3434, 0.5069, 0.9132], ["O", 0.6995, 0.7022, 0.9085], ["O", 0.4922, 0.5078, 0.6335], ["Zr", 0.1606, 0.667, 0.6568], ["O", 0.8262, 0.18, 0.8538], ["O", 0.9355, 0.3756, 0.7335], ["Zr", 0.8135, 0.312, 0.9336], ["O", 0.5016, 0.9998, 0.9653], ["O", 0.6141, 0.8479, 0.7874], ["O", 0.6913, 0.3553, 0.9639], ["O", 0.4944, 0.0348, 0.6305], ["O", 0.8478, 0.6746, 0.9669], ["O", 0.8298, 0.1706, 0.9636], ["Zr", 0.6998, 0.5635, 0.9379], ["Zr", 0.3671, 0.8523, 0.9375], ["O", 0.4923, 0.4105, 0.6865], ["O", 0.997, 0.8291, 0.9077], ["O", 0.3212, 0.1717, 0.6304], ["O", 0.9958, 0.3503, 0.9099], ["O", 0.675, 0.8479, 0.8611], ["O", 0.7091, 0.0437, 0.6799], ["O", 0.3692, 0.8222, 0.6747], ["O", 0.3209, 0.6703, 0.9641], ["O", 0.0278, 0.4453, 0.8061], ["O", 0.1729, 0.3716, 0.8434], ["Zn", 0.5286, 0.8171, 0.8252], ["O", 0.8189, 0.023, 0.9049], ["Zr", 0.2866, 0.3272, 0.6633], ["Zr", 0.7494, 0.2041, 0.7507], ["Zr", 0.8742, 0.8843, 0.8792], ["O", 0.1787, 0.6737, 0.9131], ["O", 0.5132, 0.2276, 0.8488], ["O", 0.7405, 0.3684, 0.6792], ["Zr", 0.1626, 0.5024, 0.933], ["Zn", 0.8214, 0.9888, 0.9452], ["O", 0.3062, 0.5266, 0.68], ["Zn", 0.1034, 0.0562, 0.8238], ["O", 0.052, 0.9224, 0.74], ["O", 0.2616, 0.1399, 0.6847], ["O", 0.8248, 0.6234, 0.6985]]}, "structure_after_r2scan": {"lattice_angstrom": [[9.228, 5.328, 0.0], [-9.228, 5.328, 0.0], [0.0, 0.0, 46.116]], "sites_fractional": [["Si", 0.998, 0.4999, 0.594], ["Si", 0.167, 0.8329, 0.5927], ["Si", 0.9972, 0.9986, 0.5943], ["Si", 0.1656, 0.3324, 0.5946], ["Si", 0.3307, 0.6653, 0.5938], ["Si", 0.3296, 0.1674, 0.5943], ["Si", 0.4972, 0.5017, 0.5965], ["Si", 0.6603, 0.8338, 0.5938], ["Si", 0.4969, 0.0043, 0.5945], ["Si", 0.6648, 0.3364, 0.5938], ["Si", 0.8314, 0.6653, 0.5949], ["Si", 0.8327, 0.165, 0.5941], ["C", 0.1651, 0.6656, 0.5801], ["C", 0.3316, 0.0023, 0.5803], ["C", 0.1636, 0.1655, 0.5807], ["C", 0.3325, 0.5001, 0.5811], ["C", 0.4953, 0.8353, 0.5809], ["C", 0.497, 0.3351, 0.5815], ["C", 0.664, 0.6671, 0.5817], ["C", 0.8304, 0.9983, 0.5805], ["C", 0.6662, 0.1683, 0.581], ["C", 0.8321, 0.5003, 0.5804], ["C", 0.9987, 0.8324, 0.5812], ["C", 0.9989, 0.3329, 0.5813], ["Si", 0.1664, 0.6662, 0.5394], ["Si", 0.3332, 0.0006, 0.5395], ["Si", 0.1661, 0.1663, 0.5398], ["Si", 0.3336, 0.4999, 0.54], ["Si", 0.499, 0.8338, 0.5398], ["Si", 0.4992, 0.334, 0.5401], ["Si", 0.6658, 0.6662, 0.5403], ["Si", 0.8328, 0.9996, 0.5397], ["Si", 0.6666, 0.1669, 0.5398], ["Si", 0.8332, 0.5, 0.5397], ["Si", 0.9995, 0.833, 0.5399], ["Si", 0.9998, 0.3332, 0.54], ["C", 0.1667, 0.5, 0.5261], ["C", 0.3333, 0.8333, 0.5261], ["C", 0.1667, 1.0, 0.5261], ["C", 0.3333, 0.3333, 0.5261], ["C", 0.5, 0.6667, 0.5261], ["C", 0.5, 0.1667, 0.5261], ["C", 0.6667, 0.5, 0.5261], ["C", 0.8333, 0.8333, 0.5261], ["C", 0.6667, 1.0, 0.5261], ["C", 0.8333, 0.3333, 0.5261], ["C", 0.0, 0.6667, 0.5261], ["C", 0.0, 0.1667, 0.5261], ["Si", 0.1667, 0.5, 0.4851], ["Si", 0.3333, 0.8333, 0.4851], ["Si", 0.1667, 1.0, 0.4851], ["Si", 0.3333, 0.3333, 0.4851], ["Si", 0.5, 0.6667, 0.4851], ["Si", 0.5, 0.1667, 0.4851], ["Si", 0.6667, 0.5, 0.4851], ["Si", 0.8333, 0.8333, 0.4851], ["Si", 0.6667, 1.0, 0.4851], ["Si", 0.8333, 0.3333, 0.4851], ["Si", 0.0, 0.6667, 0.4851], ["Si", 0.0, 0.1667, 0.4851], ["C", 0.1667, 0.6667, 0.4714], ["C", 0.3333, 0.0, 0.4714], ["C", 0.1667, 0.1667, 0.4714], ["C", 0.3333, 0.5, 0.4714], ["C", 0.5, 0.8333, 0.4714], ["C", 0.5, 0.3333, 0.4714], ["C", 0.6667, 0.6667, 0.4714], ["C", 0.8333, 0.0, 0.4714], ["C", 0.6667, 0.1667, 0.4714], ["C", 0.8333, 0.5, 0.4714], ["C", 0.0, 0.8333, 0.4714], ["C", 0.0, 0.3333, 0.4714], ["Si", 0.1667, 0.6667, 0.4304], ["Si", 0.3333, 0.0, 0.4304], ["Si", 0.1667, 0.1667, 0.4304], ["Si", 0.3333, 0.5, 0.4304], ["Si", 0.5, 0.8333, 0.4304], ["Si", 0.5, 0.3333, 0.4304], ["Si", 0.6667, 0.6667, 0.4304], ["Si", 0.8333, 0.0, 0.4304], ["Si", 0.6667, 0.1667, 0.4304], ["Si", 0.8333, 0.5, 0.4304], ["Si", 0.0, 0.8333, 0.4304], ["Si", 0.0, 0.3333, 0.4304], ["C", 1.0, 0.5, 0.4169], ["C", 0.1667, 0.8333, 0.4169], ["C", 0.0, 0.0, 0.4169], ["C", 0.1667, 0.3333, 0.4169], ["C", 0.3333, 0.6667, 0.4169], ["C", 0.3333, 0.1667, 0.4169], ["C", 0.5, 0.5, 0.4169], ["C", 0.6667, 0.8333, 0.4169], ["C", 0.5, 1.0, 0.4169], ["C", 0.6667, 0.3333, 0.4169], ["C", 0.8333, 0.6667, 0.4169], ["C", 0.8333, 0.1667, 0.4169], ["Si", 1.0, 0.5, 0.3759], ["Si", 0.1667, 0.8333, 0.3759], ["Si", 0.0, 0.0, 0.3759], ["Si", 0.1667, 0.3333, 0.3759], ["Si", 0.3333, 0.6667, 0.3759], ["Si", 0.3333, 0.1667, 0.3759], ["Si", 0.5, 0.5, 0.3759], ["Si", 0.6667, 0.8333, 0.3759], ["Si", 0.5, 1.0, 0.3759], ["Si", 0.6667, 0.3333, 0.3759], ["Si", 0.8333, 0.6667, 0.3759], ["Si", 0.8333, 0.1667, 0.3759], ["C", 0.1667, 0.6667, 0.3622], ["C", 0.3333, 0.0, 0.3622], ["C", 0.1667, 0.1667, 0.3622], ["C", 0.3333, 0.5, 0.3622], ["C", 0.5, 0.8333, 0.3622], ["C", 0.5, 0.3333, 0.3622], ["C", 0.6667, 0.6667, 0.3622], ["C", 0.8333, 0.0, 0.3622], ["C", 0.6667, 0.1667, 0.3622], ["C", 0.8333, 0.5, 0.3622], ["C", 0.0, 0.8333, 0.3622], ["C", 0.0, 0.3333, 0.3622], ["H", 0.1667, 0.6667, 0.339], ["H", 0.3333, 0.0, 0.339], ["H", 0.1667, 0.1667, 0.339], ["H", 0.3333, 0.5, 0.339], ["H", 0.5, 0.8333, 0.339], ["H", 0.5, 0.3333, 0.339], ["H", 0.6667, 0.6667, 0.339], ["H", 0.8333, 0.0, 0.339], ["H", 0.6667, 0.1667, 0.339], ["H", 0.8333, 0.5, 0.339], ["H", 0.0, 0.8333, 0.339], ["H", 0.0, 0.3333, 0.339], ["Si", 0.9996, 0.4973, 0.9995], ["Si", 0.1714, 0.8349, 0.9999], ["Si", 0.0019, 0.9991, 0.9994], ["Si", 0.1703, 0.3345, 0.9994], ["Si", 0.3338, 0.6671, 0.0001], ["Si", 0.3334, 0.1646, 0.9999], ["Si", 0.5034, 0.5003, 0.0006], ["Si", 0.6661, 0.8308, 0.9993], ["Si", 0.5034, 0.0017, 0.0005], ["Si", 0.6705, 0.3365, 0.9999], ["Si", 0.8384, 0.6689, 0.0016], ["Si", 0.8342, 0.1659, 0.9997], ["C", 0.1662, 0.6654, 0.013], ["C", 0.3362, 0.0009, 0.0138], ["C", 0.1676, 0.167, 0.0131], ["C", 0.336, 0.5013, 0.0132], ["C", 0.5005, 0.8329, 0.0135], ["C", 0.5011, 0.3319, 0.0132], ["C", 0.6687, 0.6664, 0.014], ["C", 0.8347, 0.9995, 0.0128], ["C", 0.6696, 0.1689, 0.0133], ["C", 0.8364, 0.5005, 0.014], ["C", 0.0052, 0.8357, 0.0137], ["C", 0.0021, 0.3322, 0.013], ["Si", 0.1661, 0.6664, 0.0543], ["Si", 0.3337, 0.0002, 0.0546], ["Si", 0.1664, 0.1667, 0.0543], ["Si", 0.3339, 0.5004, 0.0544], ["Si", 0.4999, 0.8329, 0.0544], ["Si", 0.5002, 0.3327, 0.0544], ["Si", 0.6666, 0.6666, 0.0546], ["Si", 0.8336, 0.9999, 0.0541], ["Si", 0.6672, 0.1672, 0.0544], ["Si", 0.834, 0.4998, 0.0547], ["Si", 0.0013, 0.8341, 0.0546], ["Si", 0.0003, 0.3328, 0.0543], ["C", 0.1667, 0.5, 0.0681], ["C", 0.3333, 0.8333, 0.0681], ["C", 0.1667, 1.0, 0.0681], ["C", 0.3333, 0.3333, 0.0681], ["C", 0.5, 0.6667, 0.0681], ["C", 0.5, 0.1667, 0.0681], ["C", 0.6667, 0.5, 0.0681], ["C", 0.8333, 0.8333, 0.0681], ["C", 0.6667, 1.0, 0.0681], ["C", 0.8333, 0.3333, 0.0681], ["C", 0.0, 0.6667, 0.0681], ["C", 0.0, 0.1667, 0.0681], ["Si", 0.1667, 0.5, 0.1092], ["Si", 0.3333, 0.8333, 0.1092], ["Si", 0.1667, 1.0, 0.1092], ["Si", 0.3333, 0.3333, 0.1092], ["Si", 0.5, 0.6667, 0.1092], ["Si", 0.5, 0.1667, 0.1092], ["Si", 0.6667, 0.5, 0.1092], ["Si", 0.8333, 0.8333, 0.1092], ["Si", 0.6667, 1.0, 0.1092], ["Si", 0.8333, 0.3333, 0.1092], ["Si", 0.0, 0.6667, 0.1092], ["Si", 0.0, 0.1667, 0.1092], ["C", 0.1667, 0.6667, 0.1229], ["C", 0.3333, 0.0, 0.1229], ["C", 0.1667, 0.1667, 0.1229], ["C", 0.3333, 0.5, 0.1229], ["C", 0.5, 0.8333, 0.1229], ["C", 0.5, 0.3333, 0.1229], ["C", 0.6667, 0.6667, 0.1229], ["C", 0.8333, 0.0, 0.1229], ["C", 0.6667, 0.1667, 0.1229], ["C", 0.8333, 0.5, 0.1229], ["C", 0.0, 0.8333, 0.1229], ["C", 0.0, 0.3333, 0.1229], ["Si", 0.1667, 0.6667, 0.1638], ["Si", 0.3333, 0.0, 0.1638], ["Si", 0.1667, 0.1667, 0.1638], ["Si", 0.3333, 0.5, 0.1638], ["Si", 0.5, 0.8333, 0.1638], ["Si", 0.5, 0.3333, 0.1638], ["Si", 0.6667, 0.6667, 0.1638], ["Si", 0.8333, 0.0, 0.1638], ["Si", 0.6667, 0.1667, 0.1638], ["Si", 0.8333, 0.5, 0.1638], ["Si", 0.0, 0.8333, 0.1638], ["Si", 0.0, 0.3333, 0.1638], ["C", 1.0, 0.5, 0.1773], ["C", 0.1667, 0.8333, 0.1773], ["C", 0.0, 0.0, 0.1773], ["C", 0.1667, 0.3333, 0.1773], ["C", 0.3333, 0.6667, 0.1773], ["C", 0.3333, 0.1667, 0.1773], ["C", 0.5, 0.5, 0.1773], ["C", 0.6667, 0.8333, 0.1773], ["C", 0.5, 1.0, 0.1773], ["C", 0.6667, 0.3333, 0.1773], ["C", 0.8333, 0.6667, 0.1773], ["C", 0.8333, 0.1667, 0.1773], ["Si", 1.0, 0.5, 0.2184], ["Si", 0.1667, 0.8333, 0.2184], ["Si", 0.0, 0.0, 0.2184], ["Si", 0.1667, 0.3333, 0.2184], ["Si", 0.3333, 0.6667, 0.2184], ["Si", 0.3333, 0.1667, 0.2184], ["Si", 0.5, 0.5, 0.2184], ["Si", 0.6667, 0.8333, 0.2184], ["Si", 0.5, 1.0, 0.2184], ["Si", 0.6667, 0.3333, 0.2184], ["Si", 0.8333, 0.6667, 0.2184], ["Si", 0.8333, 0.1667, 0.2184], ["C", 0.1667, 0.6667, 0.2321], ["C", 0.3333, 0.0, 0.2321], ["C", 0.1667, 0.1667, 0.2321], ["C", 0.3333, 0.5, 0.2321], ["C", 0.5, 0.8333, 0.2321], ["C", 0.5, 0.3333, 0.2321], ["C", 0.6667, 0.6667, 0.2321], ["C", 0.8333, 0.0, 0.2321], ["C", 0.6667, 0.1667, 0.2321], ["C", 0.8333, 0.5, 0.2321], ["C", 0.0, 0.8333, 0.2321], ["C", 0.0, 0.3333, 0.2321], ["H", 0.1667, 0.6667, 0.2553], ["H", 0.3333, 0.0, 0.2553], ["H", 0.1667, 0.1667, 0.2553], ["H", 0.3333, 0.5, 0.2553], ["H", 0.5, 0.8333, 0.2553], ["H", 0.5, 0.3333, 0.2553], ["H", 0.6667, 0.6667, 0.2553], ["H", 0.8333, 0.0, 0.2553], ["H", 0.6667, 0.1667, 0.2553], ["H", 0.8333, 0.5, 0.2553], ["H", 0.0, 0.8333, 0.2553], ["H", 0.0, 0.3333, 0.2553], ["O", 0.5529, 0.7788, 0.7156], ["Zr", 0.681, 0.0244, 0.8793], ["Zr", 0.5073, 0.6436, 0.8873], ["O", 0.0931, 0.5651, 0.6951], ["Zr", 0.1476, 0.9689, 0.9326], ["O", 0.9951, 0.4789, 0.9637], ["O", 0.5074, 0.4914, 0.9648], ["Zn", 0.3787, 0.3618, 0.8463], ["O", 0.6449, 0.8386, 0.6293], ["O", 0.9856, 0.9919, 0.6298], ["O", 0.5718, 0.0123, 0.7428], ["O", 0.1408, 0.8266, 0.6813], ["Zn", 0.5295, 0.9475, 0.7031], ["O", 0.1894, 0.8468, 0.9641], ["Zr", 0.2113, 0.5636, 0.8267], ["O", 0.0326, 0.0157, 0.8577], ["O", 0.7542, 0.1823, 0.794], ["Zr", 0.4456, 0.7824, 0.7584], ["O", 0.1546, 0.2831, 0.7493], ["O", 0.3273, 0.662, 0.6297], ["O", 0.4879, 0.9476, 0.8504], ["O", 0.8075, 0.4872, 0.9122], ["Zr", 0.1563, 0.4328, 0.719], ["Zr", 0.6225, 0.3487, 0.8775], ["O", 0.6675, 0.3178, 0.7385], ["O", 0.5244, 0.3649, 0.9161], ["Zr", 0.8247, 0.9476, 0.6572], ["Zn", 0.2134, 0.7571, 0.7134], ["O", 0.6654, 0.3411, 0.6294], ["O", 0.9953, 0.0939, 0.804], ["O", 0.5472, 0.4945, 0.8658], ["Zn", 0.0867, 0.2864, 0.787], ["O", 0.1232, 0.2613, 0.6924], ["O", 0.3939, 0.6351, 0.8522], ["O", 0.2924, 0.8368, 0.7482], ["O", 0.3271, 0.1593, 0.7397], ["Zr", 0.7004, 0.5251, 0.6626], ["O", 0.9259, 0.9559, 0.6955], ["O", 0.3095, 0.9551, 0.9106], ["O", 0.8855, 0.7037, 0.8578], ["O", 0.0084, 0.5113, 0.6296], ["Zn", 0.8433, 0.3115, 0.8266], ["O", 0.0028, 0.993, 0.9634], ["O", 0.8639, 0.0649, 0.7463], ["O", 0.8264, 0.6531, 0.6301], ["O", 0.337, 0.7039, 0.7983], ["O", 0.3068, 0.5864, 0.7422], ["Zn", 0.3206, 0.8155, 0.8769], ["Zn", 0.8074, 0.9968, 0.7882], ["O", 0.6878, 0.7238, 0.6718], ["Zn", 0.405, 0.0442, 0.8302], ["O", 0.664, 0.1886, 0.9014], ["Zn", 0.9694, 0.8005, 0.7055], ["Zr", 0.4964, 0.2479, 0.7138], ["O", 0.1742, 0.3276, 0.6297], ["O", 0.1862, 0.3486, 0.9634], ["O", 0.8179, 0.4248, 0.8572], ["Zr", 0.9719, 0.618, 0.8812], ["Zr", 0.3369, 0.3185, 0.9354], ["O", 0.4908, 0.8287, 0.9041], ["Zn", 0.0228, 0.1862, 0.8463], ["Zn", 0.7534, 0.9078, 0.7211], ["O", 0.4909, 0.0974, 0.6847], ["Zr", 0.1144, 0.1116, 0.7239], ["O", 0.1918, 0.1535, 0.9135], ["Zn", 0.8653, 0.46, 0.7134], ["Zn", 0.2386, 0.9701, 0.7632], ["O", 0.8256, 0.1519, 0.6299], ["Zr", 0.4856, 0.6931, 0.6657], ["Zr", 0.3044, 0.0013, 0.6591], ["O", 0.3199, 0.1593, 0.9642], ["O", 0.6642, 0.827, 0.9644], ["Zr", 0.6804, 0.1807, 0.655], ["O", 0.1833, 0.8327, 0.6284], ["O", 0.2523, 0.9934, 0.8044], ["O", 0.1461, 0.6692, 0.8544], ["O", 0.3344, 0.4938, 0.9133], ["O", 0.6935, 0.6905, 0.9092], ["O", 0.4936, 0.5031, 0.633], ["Zr", 0.159, 0.6573, 0.6553], ["O", 0.8337, 0.1578, 0.8528], ["O", 0.9486, 0.3651, 0.7346], ["Zr", 0.8076, 0.3046, 0.9345], ["O", 0.5034, 0.0002, 0.9651], ["O", 0.6175, 0.8406, 0.7882], ["O", 0.6863, 0.3534, 0.9641], ["O", 0.4942, 0.0271, 0.6303], ["O", 0.843, 0.6701, 0.9665], ["O", 0.8287, 0.1651, 0.9634], ["Zr", 0.6922, 0.5524, 0.9388], ["Zr", 0.3733, 0.8505, 0.9376], ["O", 0.4995, 0.3928, 0.685], ["O", 0.9967, 0.8091, 0.9078], ["O", 0.3223, 0.1642, 0.6305], ["O", 0.9857, 0.3651, 0.9114], ["O", 0.6755, 0.8327, 0.861], ["O", 0.7157, 0.0343, 0.6795], ["O", 0.371, 0.8052, 0.6762], ["O", 0.3199, 0.6669, 0.964], ["O", 0.0332, 0.4136, 0.8065], ["O", 0.2106, 0.3523, 0.8335], ["Zn", 0.5321, 0.8064, 0.8264], ["O", 0.824, 0.0039, 0.905], ["Zr", 0.2905, 0.3178, 0.6623], ["Zr", 0.7592, 0.1934, 0.7526], ["Zr", 0.8693, 0.8569, 0.8796], ["O", 0.1831, 0.6699, 0.9121], ["O", 0.4703, 0.2266, 0.8489], ["O", 0.7369, 0.3484, 0.6804], ["Zr", 0.1584, 0.4985, 0.934], ["Zn", 0.8242, 0.9822, 0.9457], ["O", 0.3219, 0.5135, 0.6806], ["Zn", 0.1005, 0.0056, 0.82], ["O", 0.0597, 0.9145, 0.7402], ["O", 0.2548, 0.1254, 0.6849], ["O", 0.8351, 0.6081, 0.6971]]}, "definitions": "The barrier for holes is the channel's valence edge less the insulator's, and that for electrons is the insulator's conduction edge less the channel's. By our own rule, the glass's valence edge passes over one filled level for every 20 anions, which in oxides usually puts it 0.2 to 0.7 eV under the highest, and with nitrogen can put it further. Its conduction edge passes over up to as many empty levels that are spread over fewer than ten atoms.", "run_times": ["r²SCAN and HSE06 on the channel's crystal (8 atoms): 8 s on 16 vCPUs (Intel Xeon).", "melt, quench and vibrations of the glass with PET-MAD, 6 runs (109 atoms): 2,096 to 2,521 s each on 4 vCPUs (AMD EPYC).", "r²SCAN relaxation of the glass in the DFT code, 6 runs (109 atoms): 171 to 1,187 s each on 16 vCPUs (AMD EPYC, Intel Xeon).", "levels of the glass in the DFT code, once with HSE06 and twice with dielectric-dependent PBE0, 6 runs (109 atoms): 314 to 492 s each on 16 vCPUs (AMD EPYC, Intel Xeon).", "melt and quench of the insulator on the channel with PET-MAD, 10 runs (284 atoms): 962 to 2,469 s each on 16 vCPUs (AMD EPYC).", "r²SCAN relaxation of the stack in the DFT code, 10 runs (380 atoms): 223 to 596 s each on 16 vCPUs (Intel Xeon)."]}